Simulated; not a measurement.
{"formula": "Rb2NaBO3", "space_group": "C2", "property": "band gap", "method": {"name": "HSE06, without phonons or spin–orbit coupling, but for the values that name the coupling", "program": "dft", "known_error": "In our tests on crystals other than halides to which it gave 4 to 6 eV, HSE06 missed 14 measured band gaps by 0.4 eV on average, nearly always too narrow, and 28 edges of absorption by as much, either way."}, "notes": ["Coordinates of k are in the reciprocal axes of the conventional cell."], "caution": "The crystal's structure or ground state is in some doubt; see the notes after the results.", "values": {"band_gap_eV": 4.39, "gap_type": "indirect", "valence_top_at": "zone-boundary point k = (1, 0, 0)", "conduction_bottom_at": "Γ", "least_direct_gap_eV": 4.47, "least_direct_gap_at": "Γ", "band_gap_with_spin_orbit_eV": 4.39}, "structure": {"cell": {"a": 9.592, "b": 6.684, "c": 7.551, "beta": 101.26}, "sites": [["Rb", "2a", 0, 0, 0], ["Rb", "2b", 0, 0.3173, 0.5], ["Rb", "4c", 0.1733, 0.8001, 0.6517], ["Na", "4c", 0.1366, 0.4787, 0.9296], ["B", "4c", 0.1893, 0.7254, 0.2311], ["O", "4c", 0.0748, 0.5991, 0.2378], ["O", "4c", 0.2044, 0.9115, 0.3136], ["O", "4c", 0.2094, 0.166, 0.868]], "relaxed_in": "r²SCAN", "starting_structure": "a calculated one from the Open Quantum Materials Database"}, "ground_state": {"method": "r²SCAN", "program": "dft", "energy_above_hull_meV_per_atom": 20, "band_gap_eV": 3.41, "magnetic_order": "none"}, "notes_on_the_results": {"notes": ["Spin–orbit coupling doesn't change the gap in r²SCAN on this structure, and so is taken not to change HSE06's.", "The remaining notes are on the crystal's structure and ground state.", "The crystal's relaxation moved far from the starting structure."]}, "run_times": {"this_property": ["HSE06 single point with band energies (14 atoms, 30 k-points, bands at 4 k-points): 19 s on 16 vCPUs (Intel Xeon).", "r²SCAN+SOC single point with band energies (14 atoms, 45 k-points, with a search for the band edges over many further k-points): 19 s on 16 vCPUs (AMD EPYC).", "Together these used 10 vCPU-minutes.", "Of these, the runs added for a study of the band edges with spin–orbit coupling (methods run: r²SCAN+SOC) used 5.1 vCPU-minutes.", "A calculation may also rest on runs that weren't added for it."]}}